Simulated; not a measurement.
{"formula": "Y3Cu4Ag2", "space_group": "C2/m", "property": "plasma frequency and Fermi velocity", "method": {"name": "r²SCAN", "program": "The DFT code and BoltzTraP2 26.3.1", "known_error": "In our tests on 28 metals, its plasma frequencies missed the measured ones by 13% in the median and were mostly too high, most of all in the magnets Fe and FeSn, at 1.7 and 2.6 times the measured."}, "notes": ["BoltzTraP2 interpolated the bands from 2573 irreducible k-points. The sums over the Fermi surface are at 300 K, without spin–orbit coupling. The plasma frequency is Drude's, unscreened. All electrons are taken to have one mean free path λ, which isn't calculated. Correlations that make electrons heavier are left out."], "values": {"plasma_frequency_eV": 4.63, "rms_fermi_velocity_1e5_m_per_s": 5.37, "resistivity_times_mean_free_path_1e-16_ohm_m2": 13.1, "lowest_plasma_frequency_eV": 3.58, "highest_plasma_frequency_eV": 5.28, "resistivity_times_mean_free_path_along_best_axis_1e-16_ohm_m2": 10.6, "resistivity_times_mean_free_path_along_worst_axis_1e-16_ohm_m2": 20.1}, "structure": {"cell": {"a": 10.548, "b": 4.295, "c": 8.404, "beta": 113.29}, "sites": [["Y", "2a", 0, 0, 0], ["Y", "4i", 0.3494, 0, 0.3156], ["Cu", "4i", 0.0687, 0, 0.4122], ["Cu", "4i", 0.2705, 0, 0.947], ["Ag", "4i", 0.3619, 0, 0.7018]], "relaxed_in": "r²SCAN", "starting_structure": "a calculated one from the Alexandria database"}, "ground_state": {"method": "r²SCAN", "program": "dft", "energy_above_hull_meV_per_atom": 46, "magnetic_order": "none"}, "notes_on_the_results": {"notes": ["The plasma frequency is 5.28 eV along b, 4.86 at 11° from [10−1] and 3.58 at 3° from [101], with a root mean square of 4.63. On their own k-mesh, these sums have 0.55 states per eV and atom at the Fermi level.", "The resistivity times λ is 10.6 × 10⁻¹⁶ Ω m² along b, 11.9 at 9° from [10−1] and 20.1 at 5° from [101], with a harmonic mean of 13.1."]}, "run_times": {"this_property": ["r²SCAN single point with band energies, 9 runs (9 atoms, 240 k-points): from 11 s (bands at 134 k-points) to 31 s (bands at 857 k-points) on 16 vCPUs, summing to 3.3 min.", "BoltzTraP2, band interpolation and Boltzmann transport, 4 runs (9 atoms, 7 bands): from 6 s (134 irreducible k-points) to 32 s (2,573 irreducible k-points) on 4 vCPUs (Intel Xeon), summing to 53 s.", "Together these used 56 vCPU-minutes."]}}